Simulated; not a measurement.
{"formula": "AuGe3Te4", "space_group": "Imm2", "property": "Bader charges", "method": {"name": "r²SCAN+rVV10, with Bader's analysis of the density", "program": "our DFT code", "known_error": "In our tests on over 100 crystals, our DFT code's and VASP's mean charges of an element differed by 0.01 e in the median, and by about 0.3 e at most, in perchlorates, where our DFT code's match a calculation with all the electrons."}, "notes": ["Sites are numbered by element in the order of the structure's list, and are given only where an element's atoms differ by 0.05 e or more.", "A Bader charge is not an oxidation state: in a salt it's usually smaller, and in an alloy it also counts how the atoms share the space.", "Our own script averages the atoms' charges, and gives any maximum of the density on a bond between two like atoms of a non-metal or metalloid to those atoms.", "Electrons between the atoms, as in an electride, count as an atom's unless the density has a maximum there.", "The values leave out spin–orbit coupling."], "structure": {"cell": {"a": 5.839, "b": 11.759, "c": 5.867}, "sites": [["Au", "2a", 0, 0, 0], ["Ge", "2b", 0, 0.5, 0.0098], ["Ge", "4d", 0, 0.25, 0.513], ["Te", "2a", 0, 0, 0.4959], ["Te", "2b", 0, 0.5, 0.489], ["Te", "4d", 0, 0.2499, 0.9872]], "relaxed_in": "r²SCAN+rVV10", "starting_structure": "a calculated one from the Alexandria database"}, "values": {"mean_charges_e": {"Au": -0.22, "Ge": 0.39, "Te": -0.23}, "charges_of_unlike_sites_e": {"Te1": -0.2, "Te2": -0.19, "Te3": -0.27}, "mean_basin_volumes_Å3": {"Au": 23.7, "Ge": 19.5, "Te": 29.8}}, "ground_state": {"method": "r²SCAN+rVV10", "program": "our DFT code", "energy_above_hull_meV_per_atom": 59, "magnetic_order": "none"}, "run_times": {"this_property": ["Our DFT code, r²SCAN+rVV10 single point with Bader charges (8 atoms, 432 k-points): 39 s on 4 vCPUs (Intel Xeon)."]}}